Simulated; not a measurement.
{"formula": "AgZn2InTe4", "space_group": "I-42m", "property": "orbital make-up of the electronic states", "method": {"name": "r²SCAN+rVV10, with Löwdin's projections of the states", "program": "our DFT code", "known_error": "In our tests on 61 crystals, our DFT code and VASP agreed within 0.05 eV on a centre and 1 point on a share nine times in ten, but another choice of orbitals often changes a share by 10 to 60% of itself, and typically moves a centre by 0.1 eV, or by 0.3 for an early metal's d and 0.7 for a metal's p."}, "notes": ["Our DFT code projects the states on free atoms' orbitals, made orthogonal by Löwdin's method, and our own script averages over energy, so counts and shares are approximate.", "A shell's centre is the mean energy of the middle 80% of its filled states, over all its element's atoms, and its marks are the means around their 10% and 90% points. Its count includes its share of the bonds, so a formally empty shell has one too.", "In our tests against measurement (in arXiv:1505.05245 and arXiv:2007.11150), r²SCAN put the d states of Zn and Cd 1.6 to 3.2 eV too high.", "Energies are from the valence-band top, and states are counted down to −12 eV, or −17 for Zn 3d, In 5s, In 5p, Te 5s and Te 5p. A shell may have gaps between its marks, so its centre is a mean and needn't be a level. Weight in a distant band can pull a mark far out, and the centre too.", "The shares of the highest filled and the lowest empty state are means over any states that are degenerate with them. Those within 0.3 eV can differ, since a flatter band nearby can outweigh that state.", "These states are calculated without spin–orbit coupling, which would split In 5p and Te 5p.", "The remaining notes are on the crystal's structure and ground state.", "r²SCAN+rVV10 puts Cu's and Ag's filled d levels too high, so such a compound's gap is typically 0.6 to 1.1 eV too narrow, and can close.", "With spin–orbit coupling a gap in r²SCAN+rVV10 is usually too narrow, so it needn't be nearer the real one than the gap without."], "caution": "Some of these results are doubtful; see the notes after them.", "structure": {"cell": {"a": 6.259, "c": 12.528}, "sites": [["Ag", "2a", 0, 0, 0], ["Zn", "4d", 0, 0.5, 0.25], ["In", "2b", 0, 0, 0.5], ["Te", "8i", 0.2472, 0.2472, 0.1335]], "relaxed_in": "r²SCAN+rVV10", "starting_structure": "a calculated one from the Materials Project"}, "values": {"filled_shells": {"Ag 4d": {"electrons_per_atom": 9.9, "centre_eV": -3.75, "lower_mark_eV": -4.5, "upper_mark_eV": -1.9}, "Zn 3d": {"electrons_per_atom": 10.0, "centre_eV": -7.09, "lower_mark_eV": -7.2, "upper_mark_eV": -7.0}, "In 5s": {"electrons_per_atom": 1.1, "centre_eV": -6.31, "lower_mark_eV": -11.6, "upper_mark_eV": -3.6}, "In 5p": {"electrons_per_atom": 1.7, "centre_eV": null, "lower_mark_eV": null, "upper_mark_eV": -1.5}, "Te 5s": {"electrons_per_atom": 1.8, "centre_eV": -11.25, "lower_mark_eV": -11.8, "upper_mark_eV": -8.0}, "Te 5p": {"electrons_per_atom": 4.8, "centre_eV": -2.6, "lower_mark_eV": -5.2, "upper_mark_eV": -0.7}}, "shares_within_0.3_eV_of_the_valence_band_top_percent": {"Te 5p": 83, "Ag 4d": 10, "Zn 3d": 2, "In 5p": 1, "Te 5s": 1, "the rest": 3}, "shares_within_0.3_eV_of_the_conduction_band_bottom_percent": {"Te 5s": 23, "Te 5p": 19, "In 5s": 17, "Ag 4d": 1, "the rest": 40}, "shares_of_the_highest_filled_state_percent": {"Te 5p": 85, "Ag 4d": 10, "Zn 3d": 2, "the rest": 3}, "shares_of_the_lowest_empty_state_percent": {"Te 5s": 28, "In 5s": 18, "Te 5p": 9, "the rest": 45}}, "ground_state": {"method": "r²SCAN+rVV10", "program": "our DFT code", "energy_above_hull_meV_per_atom": 10, "magnetic_order": "none"}, "notes_on_the_results": {"notes": ["Part of In 5p lies far down, among the s bands, which pull its lower mark down to −11.3 eV, and can pull its centre too, which comes out at −4.82 eV, so neither is given as a value.", "At the conduction-band bottom the band is so light that few k-points lie near it, so the shares within 0.3 eV of it may be off by 10 points.", "The rest of the states lies in shells that aren't named, such as most elements' outer s, or in no orbital, as between the atoms. At the conduction-band bottom it is so large that the named shells are a poor description. Most metals' empty p shells aren't projected on, so their neighbours' counts and shares take in part of that weight."]}, "run_times": {"this_property": ["Our DFT code, r²SCAN+rVV10 single point with density of states (8 atoms, 5×5×5 k-mesh, 10×10×10 k-mesh for the density of states): 31 s on 16 vCPUs (AMD EPYC)."]}}